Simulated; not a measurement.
{"material": "amorphous SiO₂/largely crystalline HfO₂ with an oxide layer of 75% Pr and 25% Gd", "family": "dipole layers between amorphous silica and largely crystalline hafnia", "design": {"dopant": "Pr", "codopant": "Gd", "share": 25}, "added_cations_1e14_per_cm2": {"Gd": 1.81, "Pr": 5.44}, "method": "Learned potentials made this structure. NEP89 quenched the two films, and PET-MAD relaxed them, and then, with every mass set to 25 u, melted the middle of the stack at 5000 K, held it at 3200 K for 4.5 ps, cooled it to 1400 K in 9 ps and then to 100 K, and relaxed it. r²SCAN in VASP at 420 eV (PAW, Γ point, dipole correction) then relaxed it for up to 12 steps, towards 0.12 eV/Å. Atoms tagged 0 stayed where the potentials put them, and those tagged 2 moved as one body. A threshold shift is the vacuum step of a blank, which is the same stack with a layer of HfO₂, less this stack's. The learned potential is poor for open 4f shells, so it melted Y in place of Gd, and only the DFT relaxation tells the two apart. There Gd is trivalent, with its 4f electrons held in the core, so their levels are left out of the gap. The learned potential is poor for open 4f shells, so it melted La in place of Pr, and only the DFT relaxation tells the two apart. There Pr is trivalent, with its 4f electrons held in the core, so their levels are left out of the gap. Our DFT code has no PAW file of Eu, Gd or Yb with 4f in the core, so VASP calculated these cells. The undoped ones are our DFT code's.", "check_against_measurements": "This method missed its check: for six elements, differences between mean shifts were 0.32 V off, where 0.25 was allowed and predicting no change gives 0.44. That supports a large change's direction, and not its size. The other quantities are unchecked. Measured with Gd alone, in other stacks: about −0.35 V from a cap of unknown dose, though +0.11 V without the gate's silicon overlayer (Caraveo-Frescas et al., Applied Physics Letters, 2012). No measured shift was compared for Pr.", "limits": "There is no silicon channel, gate metal or fixed charge, and the layer was put at the interface by hand. The potentials have no explicit long-range electrostatics. PET-MAD's energies favour large dipoles more than r²SCAN's do, so it probably exaggerates differences between layers. The slab's free faces can set its gap. The melt's height is fixed by an assumed volume for each oxide, which the added thickness mostly repeats.", "note": "This is one small glass. Its step scatters from glass to glass by 0.6 to 1.2 V, depending on the layer, so only the mean of many is a prediction. A state's shares are of its weight inside VASP's PAW spheres, and another division would give other shares.", "caution": "Some of these results are doubtful; see the notes after them.", "zero_of_the_shifts": "The blank only adds HfO₂ to HfO₂, which should shift nothing, yet its vacuum step lies 0.26 ± 0.05 V from that of the stack with no layer, for an unknown cause. So the zero of these shifts is unsure by about that much, and those from the blank were mostly more negative than the measured ones.", "threshold_shift_of_all_cells_V": {"mean": -0.551, "standard_error": 0.065, "cells": 128, "mean_from_the_stack_with_no_layer": -0.287}, "r2SCAN": {"vacuum_step_hafnia_less_silica_eV": -1.338, "slab_gap_eV": 4.099, "highest_filled_state_shares": {"O": 0.93, "Si": 0.0, "Hf": 0.02, "Gd": 0.02, "Pr": 0.03}, "lowest_empty_state_shares": {"O": 0.14, "Si": 0.0, "Hf": 0.86, "Gd": 0.0, "Pr": 0.0}, "threshold_shift_V": 0.37, "largest_force_left_eV_per_angstrom": 0.095, "dopants": {"Gd": {"effective_coordination_number": 5.16, "oxygen_bond_angstrom": 2.292, "share_of_its_oxygens_on_Si": 0.33, "share_of_its_oxygens_on_Hf": 0.56}, "Pr": {"effective_coordination_number": 5.06, "oxygen_bond_angstrom": 2.374, "share_of_its_oxygens_on_Si": 0.48, "share_of_its_oxygens_on_Hf": 0.52}}, "Si_O_Si_bridges": 42, "oxygens_on_one_Si": 12, "O_O_bonds": 0}, "structure_from_the_learned_potentials": {"cell_angstrom": [10.5, 10.5, 30.0], "elements": "O O O Si O O Si O O Si Si Si O O Si Si O Si O Si O Si Si Si O O Si O Si O O O Si Si O O Si O O Si O O Si O O O O O O O O O O Si O Si Si O O Si O O O O O O O O Si O O O O Hf Hf O O O O O O O O Hf Hf O O Hf O O O Hf O O O O Hf Hf O O O O Hf O Hf O O O Hf O Hf Hf O O O O O Hf Hf Hf O O O Hf Hf O O Hf O Hf O O O Hf O Hf O O O O Hf O Hf O Gd O Gd O O O O Pr O O O O Pr O Pr O O Pr Pr Pr", "tags": "01101111001111000100001000001101110101111011110100001100111001111000101021211221222121121211111111222211122221221211122112212211122222112112221111111111111111111111", "positions_angstrom": [[9.99, 1.163, 5.574], [7.057, 1.484, 10.984], [1.56, 5.569, 13.635], [6.334, 0.602, 7.364], [10.154, 8.299, 9.547], [9.156, 2.122, 14.792], [7.97, 0.997, 14.966], [0.48, 9.527, 11.578], [8.33, 4.993, 8.066], [7.31, 4.896, 9.331], [0.145, 1.561, 9.386], [4.291, 8.556, 10.051], [8.21, 9.495, 10.934], [1.976, 3.173, 13.011], [10.016, 8.405, 7.955], [2.273, 7.023, 7.184], [2.165, 5.665, 6.286], [10.008, 4.18, 10.446], [5.89, 4.426, 8.65], [10.462, 2.546, 6.363], [2.137, 4.033, 8.355], [7.879, 7.685, 6.141], [9.183, 3.275, 15.936], [8.198, 4.75, 6.45], [9.816, 9.944, 7.454], [5.176, 10.099, 6.812], [4.969, 8.501, 7.034], [7.59, 0.715, 6.345], [6.588, 1.898, 12.492], [7.026, 6.136, 10.281], [8.616, 7.689, 7.578], [6.705, 3.444, 12.945], [1.461, 4.542, 12.394], [9.652, 8.698, 11.048], [2.608, 6.528, 8.709], [8.379, 4.034, 10.34], [9.007, 10.452, 6.129], [10.301, 4.636, 11.993], [2.25, 4.999, 10.986], [7.799, 0.341, 10.107], [2.837, 0.006, 11.989], [3.49, 7.952, 6.589], [4.733, 7.627, 12.925], [9.413, 7.493, 12.065], [9.242, 0.905, 9.72], [5.016, 1.388, 12.564], [8.546, 9.016, 5.377], [0.315, 2.805, 10.391], [6.987, 0.029, 8.729], [0.841, 7.789, 7.233], [8.214, 6.169, 5.607], [1.482, 3.083, 6.002], [4.467, 7.498, 11.301], [4.46, 10.47, 12.06], [6.249, 7.796, 6.296], [5.566, 3.624, 7.251], [1.857, 5.238, 9.424], [0.119, 3.948, 16.287], [1.399, 0.592, 9.67], [2.477, 4.132, 6.77], [10.492, 2.224, 7.946], [7.381, 0.836, 13.449], [4.965, 9.962, 10.596], [2.687, 8.893, 9.961], [5.951, 6.625, 13.381], [5.664, 2.043, 7.564], [4.088, 3.887, 6.623], [4.992, 8.235, 8.623], [1.828, 10.001, 10.799], [6.736, 4.058, 6.203], [0.201, 5.294, 9.48], [9.41, 3.754, 6.02], [3.526, 0.435, 22.609], [8.394, 0.457, 20.384], [2.114, 5.692, 23.094], [2.766, 0.21, 19.067], [2.141, 9.242, 21.015], [8.735, 2.193, 24.574], [8.737, 9.189, 24.575], [4.766, 9.187, 20.68], [0.999, 0.442, 22.809], [6.25, 3.944, 22.809], [0.677, 9.193, 24.621], [8.49, 3.87, 20.35], [10.031, 0.442, 24.201], [2.622, 5.716, 20.984], [7.903, 7.654, 18.744], [2.115, 9.192, 23.094], [8.362, 10.008, 15.482], [8.736, 5.694, 24.576], [2.524, 5.891, 16.573], [0.95, 5.939, 18.292], [9.74, 4.551, 18.862], [9.943, 9.578, 20.446], [7.993, 5.749, 20.946], [1.161, 9.295, 16.263], [3.408, 7.596, 20.492], [0.222, 2.659, 18.168], [8.778, 7.436, 22.617], [3.485, 9.19, 24.567], [8.779, 0.437, 22.618], [0.676, 2.193, 24.622], [1.036, 0.315, 20.281], [7.449, 9.162, 20.966], [2.266, 0.182, 17.105], [6.251, 0.444, 22.809], [3.525, 3.939, 22.611], [0.997, 3.942, 22.806], [4.778, 7.442, 24.196], [3.841, 0.378, 15.993], [7.366, 9.193, 23.102], [2.113, 2.193, 23.094], [10.161, 6.782, 16.981], [5.924, 2.192, 24.622], [4.673, 2.517, 20.177], [4.596, 3.574, 15.826], [4.215, 4.603, 18.668], [4.778, 0.441, 24.194], [10.031, 3.941, 24.2], [4.329, 6.35, 17.688], [2.215, 1.974, 20.932], [1.0, 7.441, 22.808], [6.252, 7.444, 22.811], [3.186, 3.889, 20.25], [4.778, 3.942, 24.195], [5.925, 5.692, 24.623], [7.173, 4.062, 18.885], [6.12, 8.928, 19.131], [2.557, 7.241, 18.691], [7.365, 2.193, 23.101], [3.483, 2.19, 24.564], [3.485, 5.693, 24.566], [0.678, 5.691, 24.621], [10.03, 7.441, 24.2], [9.93, 1.99, 20.1], [8.929, 7.571, 20.533], [3.527, 7.438, 22.609], [7.464, 2.171, 20.971], [0.086, 6.96, 19.766], [8.776, 3.94, 22.618], [7.366, 5.693, 23.103], [5.925, 9.194, 24.622], [4.126, 0.622, 20.476], [0.398, 0.489, 18.339], [8.026, 5.687, 17.631], [1.659, 3.978, 18.896], [6.006, 4.66, 14.802], [8.077, 4.437, 15.661], [1.695, 2.03, 16.832], [5.091, 7.026, 19.51], [8.912, 2.422, 17.306], [7.957, 5.843, 12.249], [5.194, 8.435, 17.37], [5.073, 9.297, 13.078], [6.016, 5.901, 16.66], [3.591, 7.513, 14.04], [5.601, 9.741, 15.522], [5.438, 0.377, 18.935], [5.7, 2.588, 17.882], [6.689, 1.43, 15.877], [7.847, 10.312, 18.618], [9.511, 9.229, 17.348], [1.524, 7.336, 14.992], [2.373, 3.632, 15.238]]}, "structure_after_r2SCAN": {"cell_angstrom": [10.5, 10.5, 30.0], "elements": "O O O Si O O Si O O Si Si Si O O Si Si O Si O Si O Si Si Si O O Si O Si O O O Si Si O O Si O O Si O O Si O O O O O O O O O O Si O Si Si O O Si O O O O O O O O Si O O O O Hf Hf O O O O O O O O Hf Hf O O Hf O O O Hf O O O O Hf Hf O O O O Hf O Hf O O O Hf O Hf Hf O O O O O Hf Hf Hf O O O Hf Hf O O Hf O Hf O O O Hf O Hf O O O O Hf O Hf O Gd O Gd O O O O Pr O O O O Pr O Pr O O Pr Pr Pr", "tags": "01101111001111000100001000001101110101111011110100001100111001111000101021211221222121121211111111222211122221221211122112212211122222112112221111111111111111111111", "positions_angstrom": [[9.99, 1.163, 5.574], [7.005, 1.597, 10.848], [1.388, 5.967, 13.504], [6.334, 0.602, 7.364], [10.123, 8.342, 9.558], [9.207, 2.696, 14.582], [7.99, 1.621, 14.82], [0.482, 9.602, 11.566], [8.33, 4.993, 8.066], [7.31, 4.896, 9.331], [0.151, 1.599, 9.395], [4.303, 8.625, 10.038], [8.201, 9.591, 10.966], [2.003, 3.532, 13.078], [10.016, 8.405, 7.955], [2.273, 7.023, 7.184], [2.165, 5.665, 6.286], [9.994, 4.205, 10.416], [5.89, 4.426, 8.65], [10.462, 2.546, 6.363], [2.137, 4.033, 8.355], [7.879, 7.685, 6.141], [9.202, 3.924, 15.659], [8.198, 4.75, 6.45], [9.816, 9.944, 7.454], [5.176, 10.099, 6.812], [4.969, 8.501, 7.034], [7.59, 0.715, 6.345], [6.543, 2.131, 12.312], [7.057, 6.169, 10.242], [8.616, 7.689, 7.578], [6.611, 3.693, 12.695], [1.404, 4.821, 12.375], [9.636, 8.771, 11.063], [2.608, 6.528, 8.709], [8.374, 4.034, 10.327], [9.007, 10.452, 6.129], [10.263, 4.746, 11.938], [2.218, 5.145, 10.962], [7.794, 0.4, 10.086], [2.832, 0.096, 11.963], [3.49, 7.952, 6.589], [4.793, 7.802, 12.924], [9.414, 7.61, 12.124], [9.246, 0.952, 9.723], [5.005, 1.536, 12.472], [8.546, 9.016, 5.377], [0.324, 2.841, 10.403], [6.987, 0.029, 8.729], [0.841, 7.789, 7.233], [8.214, 6.169, 5.607], [1.482, 3.083, 6.002], [4.505, 7.629, 11.315], [4.456, 10.604, 11.991], [6.249, 7.796, 6.296], [5.566, 3.624, 7.251], [1.835, 5.258, 9.398], [0.091, 4.632, 16.102], [1.412, 0.632, 9.64], [2.477, 4.132, 6.77], [10.492, 2.224, 7.946], [7.417, 1.21, 13.34], [4.947, 10.066, 10.538], [2.691, 8.932, 9.96], [6.034, 6.824, 13.322], [5.664, 2.043, 7.564], [4.088, 3.887, 6.623], [4.992, 8.235, 8.623], [1.83, 10.052, 10.778], [6.736, 4.058, 6.203], [0.182, 5.291, 9.411], [9.41, 3.754, 6.02], [3.478, 1.093, 22.322], [8.349, 1.102, 20.12], [2.065, 6.35, 22.806], [2.68, 0.87, 18.771], [2.13, 9.914, 20.736], [8.686, 2.851, 24.286], [8.688, 9.847, 24.287], [4.726, 9.822, 20.394], [0.95, 1.1, 22.521], [6.201, 4.601, 22.522], [0.628, 9.851, 24.333], [8.466, 4.533, 20.113], [9.982, 1.099, 23.913], [2.534, 6.367, 20.693], [7.894, 8.279, 18.468], [2.066, 9.849, 22.807], [8.285, 10.672, 15.479], [8.687, 6.351, 24.288], [2.48, 6.468, 16.429], [0.959, 6.568, 18.08], [9.757, 5.192, 18.69], [9.89, 10.213, 20.194], [7.961, 6.41, 20.688], [1.101, 9.861, 15.978], [3.379, 8.244, 20.212], [0.155, 3.288, 17.95], [8.729, 8.094, 22.329], [3.436, 9.847, 24.28], [8.73, 1.095, 22.33], [0.628, 2.85, 24.334], [0.974, 0.957, 20.015], [7.4, 9.802, 20.693], [2.154, 0.78, 16.819], [6.202, 1.102, 22.521], [3.477, 4.597, 22.323], [0.949, 4.6, 22.518], [4.73, 8.1, 23.908], [3.776, 0.951, 15.812], [7.318, 9.851, 22.814], [2.064, 2.851, 22.806], [10.208, 7.401, 16.731], [5.876, 2.85, 24.335], [4.578, 3.121, 19.962], [4.48, 4.026, 15.866], [4.202, 5.268, 18.513], [4.729, 1.099, 23.907], [9.982, 4.599, 23.912], [4.353, 6.95, 17.443], [2.13, 2.613, 20.671], [0.951, 8.099, 22.52], [6.203, 8.101, 22.523], [3.125, 4.525, 20.006], [4.73, 4.599, 23.907], [5.876, 6.349, 24.335], [7.167, 4.727, 18.67], [6.102, 9.574, 18.856], [2.548, 7.909, 18.43], [7.316, 2.851, 22.813], [3.435, 2.848, 24.277], [3.436, 6.351, 24.278], [0.629, 6.348, 24.333], [9.982, 8.099, 23.912], [9.89, 2.613, 19.841], [8.885, 8.226, 20.265], [3.479, 8.095, 22.322], [7.429, 2.821, 20.697], [0.034, 7.659, 19.467], [8.727, 4.598, 22.33], [7.317, 6.35, 22.815], [5.876, 9.852, 24.334], [4.041, 1.213, 20.189], [0.306, 1.084, 18.093], [8.048, 6.284, 17.337], [1.648, 4.567, 18.608], [5.955, 4.857, 14.659], [8.143, 5.082, 15.222], [1.514, 2.596, 16.564], [5.062, 7.688, 19.236], [8.838, 3.173, 17.071], [7.98, 5.904, 12.235], [5.311, 9.0, 17.052], [5.094, 9.492, 13.068], [5.982, 6.296, 16.469], [3.618, 7.649, 13.99], [5.626, 10.454, 15.307], [5.372, 0.999, 18.664], [5.646, 3.249, 17.792], [6.678, 2.26, 15.574], [7.791, 10.946, 18.382], [9.524, 9.775, 17.19], [1.464, 7.819, 14.803], [2.323, 4.256, 15.213]]}, "notes_on_the_results": {"known_limit": "Where our DFT code holds a lanthanide's 4f shell in the core, it uses pslibrary's PAW files with an added f projector. That projector was set by agreement with VASP, so a repeat in VASP isn't wholly independent. "}, "run_times": ["melt and quench of 2 cells with the learned potential PET-MAD, 64 runs (164 atoms): 1,934 to 5,823 s each on 4 vCPUs (AMD EPYC, Intel Xeon).", "r²SCAN relaxation in VASP, 128 runs (164 atoms): 898 to 4,539 s each on 16 vCPUs (AMD EPYC, Intel Xeon).", "HSE06 single point in VASP, 4 runs (164 atoms): 1,324 to 2,390 s each on 16 vCPUs (AMD EPYC, Intel Xeon)."]}